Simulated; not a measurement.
{"formula": "MgCuSn", "space_group": "P-62m", "property": "electric field gradients and quadrupole couplings", "method": {"name": "r²SCAN", "program": "dft", "known_error": "In our tests on 74 crystals, 83 quadrupole couplings of various elements lay typically 10% from the measured ones, and within 25% four times in five, though small ones can be far off."}, "notes": ["The gradients are for atoms at rest. Vzz is the tensor's principal value of largest size. A coupling is the size of eQVzz/h, for the isotope's tabulated quadrupole moment Q (Stone, IAEA, INDC(NDS)-0833, 2021). A site's number counts its element's sites in the structure's order.", "Spin–orbit coupling is left out, which can move the gradients at and beside Sn. In our tests it moved some heavy elements' by next to nothing, and Bi's in Bi₂Se₃ by over half."], "caution": "Some of these results are doubtful; see the notes after them.", "values": {"sites": {"Mg": {"Vzz_1e21_V_per_m2": 0.43, "asymmetry": 0.02, "isotope": "25Mg", "quadrupole_coupling_size_MHz": 2.05, "highest_NQR_line_MHz": 0.616}, "Cu1": {"Vzz_1e21_V_per_m2": 2.19, "asymmetry": 0.0, "Vzz_axis": "along c", "isotope": "63Cu", "quadrupole_coupling_size_MHz": 11.6, "highest_NQR_line_MHz": 5.82}, "Cu2": {"Vzz_1e21_V_per_m2": 2.52, "asymmetry": 0.0, "Vzz_axis": "along c", "isotope": "63Cu", "quadrupole_coupling_size_MHz": 13.4, "highest_NQR_line_MHz": 6.71}, "Sn": {"Vzz_1e21_V_per_m2": -12.2, "asymmetry": 0.92}}}, "structure": {"cell": {"a": 7.319, "c": 3.603}, "sites": [["Mg", "3f", 0.3838, 0, 0], ["Cu", "1a", 0, 0, 0], ["Cu", "2d", "1/3", "2/3", 0.5], ["Sn", "3g", 0.7194, 0, 0.5]], "relaxed_in": "r²SCAN", "starting_structure": "a calculated one from the Open Quantum Materials Database"}, "ground_state": {"method": "r²SCAN", "program": "dft", "energy_above_hull_meV_per_atom": 110, "magnetic_order": "none"}, "notes_on_the_results": {"notes": ["At Cu1, a coarser mesh of k-points changes the gradient by 16%.", "By Löwdin's projections, Cu1's d orbitals hold 9.74 electrons, and dxy + dx²−y² − (dxz + dyz)/2 − dz² is +0.02, with z along the axis of Vzz; Cu2's d orbitals hold 9.80 electrons, and dxy + dx²−y² − (dxz + dyz)/2 − dz² is −0.04, with z along the axis of Vzz. These counts move charge from anions to cations, so they compare only between sites with like neighbours, and to about 0.03 electron. A positive imbalance makes Vzz more positive, but uneven p orbitals, which aren't counted, often outweigh it.", "At Mg and Sn, a coarser mesh of k-points may change the gradient by up to a quarter, or by 0.04 × 10²¹ V/m² where it is small.", "Where the asymmetry is near 1, Vzz's sign and axis say little.", "The remaining notes are on the crystal's structure and ground state.", "The crystal lies 110 meV per atom above another structure of this formula, one from the Materials Project in space group F-43m."]}, "run_times": {"this_property": ["r²SCAN single point with electric field gradients (9 atoms, 2,783 k-points): 47 s on 16 vCPUs (Intel Xeon).", "r²SCAN single point with electric field gradients (9 atoms, 1,458 k-points): 64 s on 4 vCPUs (Intel Xeon).", "r²SCAN single point (9 atoms, 686 k-points): 68 s on 4 vCPUs (Intel Xeon).", "Together these used 21 vCPU-minutes."]}}